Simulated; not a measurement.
{"fragment": "SiH3N(CH3)2", "formula": "SiC2H9N", "covered_by": "I*, 8 in the cell, or 5.2 a nm²", "face": "NbSi₂(10-12)", "about": "Part of a network of reactions for the thermal atomic layer deposition of NbSi2 on itself. The slab was cut from the crystal at rev-vdW-DF2's lattice (a = 4.810, c = 6.607 Å), and is 7.6 Å thick, with its lowest 52% of atoms held and Si outermost. In rev-vdW-DF2 it had the lowest surface energy, by only 1 to 3%, of 24 endings of 6 low-index faces that aren't polar, each in its smallest cell, at chemical potentials midway between those of the film's equilibria with its two neighbouring solids. In rev-vdW-DF2's tests of this slab with Cl, CO and an adatom, a finer k-mesh than the energies' moved an energy of adsorption by up to 0.006 eV (0.5%), a wider cell (where the site was the same) by 0.01 eV (1.0%), and more held layers by 0.03 eV (2.5%), where the percentages are of those energies' mean size.", "method": "Plane-wave PAW DFT in our DFT code. rev-vdW-DF2 made the structures and vibrations, from starts that learned potentials proposed, and r²SCAN+rVV10, optB88-vdW and RPBE are single points on those structures. optB88-vdW is close kin to rev-vdW-DF2, so their agreement shows little. RPBE has no dispersion, so it binds large fragments too weakly, to the slab and to each other. A star marks what is adsorbed. Energies are electronic, with no zero-point energy unless they say so. PET-MAD ran with D3 dispersion. The slab is Nb27Si60, with its lowest 45 atoms held, in a cell of 1.53 nm² by 27.5 Å, with a dipole correction. Its k-mesh is 2×2 shifted for structures and 3×3 shifted for energies, which are extrapolated from a Gaussian smearing of 0.2 eV. Each energy had a search for lower electronic states. rev-vdW-DF2's also tested for a magnet, and the other methods have spin only where it found one. In a bond or a structure the slab's atoms are marked (s) and the layer's (l), and z is from the slab's highest atom under the layer alone. Atoms count as bonded within 1.22 times the sum of their covalent radii plus 0.1 Å, and hollows of different stacking aren't told apart. Wavenumbers are with the slab held still, so by the reduced mass the stretch of a bond to one of its atoms is too low, by up to about half where that atom is much the lighter. The layer is held still too, so the stretch of a heavy atom's bond to one of its light atoms can be several times too low. The layer's copies are spectators, and whatever the equation names is added to them. Every structure has that same count, which stay whole on the slab but are arranged anew, and its energy is taken against the layer alone, as its own search arranged it, which needn't be the lowest way. What is added can squeeze the spectators into the rest of a small cell, which can cost more than on a wide face at this coverage. Only a metal atom that is added, bare or in a complex, may bond to spectators, and not if one of its ligands is their like. Any other bond to one counts as another species, and so as another step. Whether such a layer would form, or last at a process's temperature, isn't tested here.", "the_layer_alone_in_rev-vdW-DF2": {"copies_by_their_bonds": {"I to 1 Nb and 1 Si": 6, "I to 1 Si": 2}}, "known_errors": ["Against 9 binding energies of H, O and small molecules on Ru, Rh and Ir, derived from measurements, the mean absolute error was 0.33 eV (29% of the mean size) in rev-vdW-DF2, 0.49 (43%) in r²SCAN+rVV10, 0.33 (29%) in optB88-vdW and 0.29 (25%) in RPBE. In rev-vdW-DF2, all of them were too strong. RPBE's error is mostly that of NH₃ and two alkanes, which it binds too weakly or not at all. In rev-vdW-DF2, 7 differences between them of over 0.2 eV (0.61 on average) were 25% off, and 100% had the right sign. So rev-vdW-DF2 missed our pass mark (0.2 eV and 25%, with differences under 50% off and 85% right in sign). Trends between faces are barely tested. No measured case had a halogen, a precursor or a large ligand, or was on Mo or a compound.", "That check is of clean faces. Among spectators only two values were checked, water's binding among O on Ru and CO's barrier to burning among O on Rh (with 0.44 of a layer, against the measured 0.5), and the mean absolute error was 0.18 eV (20% of the mean size) in rev-vdW-DF2, 0.33 (37%) in r²SCAN+rVV10, 0.18 (21%) in optB88-vdW and 0.27 (30%) in RPBE. These are too few for a pass.", "A lower arrangement may exist. A fragment that is no step's reactant has seldom had such a start.", "Of 161 random states and tops on covered faces, a search twice as long from another seed found one lower by over 0.1 eV for 29 (18%), by 1.12 eV at most, and only a higher one for 25. It found one for 1 of the 2 that had none.", "In 14 random cases with no spin in the narrower cells, VASP's r²SCAN+rVV10 gave the saddles' heights over their two ends within 0.008 eV of this program's on average (1.0% of their mean size), and 0.04 eV at worst."], "search": "The learned potential PET-MAD relaxed 112 starts, and then 96 changes to the lowest. The starts brought the free molecule down onto the layer or into a hole in it, or took its poses from the clean face, so a lower form may lie behind a barrier. Some were set aside, as it broke up (6 starts); it bonded to a spectator (3 starts). Another learned potential relaxed the lowest again. DFT relaxed 6 of the proposed structures.", "reaction": "SiH3N(CH3)2(g) → SiH3N(CH3)2*", "its_energy_eV": {"covered": {"rev-vdW-DF2": -0.75, "r²SCAN+rVV10": -0.82, "optB88-vdW": -0.79, "RPBE": 0.96, "range": "1.78 eV, 214% of their mean size (0.07 eV without RPBE)", "signs": "differ, but only by RPBE's"}, "clean": {"rev-vdW-DF2": -1.71, "r²SCAN+rVV10": -1.84, "optB88-vdW": -1.52, "RPBE": -0.55}}, "rise_from_the_clean_face_eV": {"rev-vdW-DF2": 0.96, "r²SCAN+rVV10": 1.01, "optB88-vdW": 0.74, "RPBE": 1.51, "range": "0.77 eV, 73% of their mean size (0.27 eV without RPBE)", "signs": "agree"}, "in_rev-vdW-DF2": {"bonded": "N to 1 Si", "bonded_on_the_clean_face": "N to 1 Si; Si to 2 Nb and 1 Si; H to 1 Nb (×2)", "bonds_to_the_slab_Å": {"N5–Si(s)": [2.01]}, "own_bonds_Å": {"C1–N5": 1.5, "N5–C6": 1.49, "N5–Si10": 1.86, "Si10–H11": 1.48, "Si10–H12": 1.49, "Si10–H13": 1.48}, "bader_charge_e": -0.11, "bader_charges_e": {"C1": 0.26, "N5": -1.51, "C6": 0.26, "Si10": 2.68}, "work_function_eV": {"the_layer_alone": 4.75, "with_it": 4.35}, "wavenumbers_cm-1": "72 95 123 148 186 203 208 237 286 340 377 446 597 660 712 848 871 887 897 997 1080 1106 1150 1202 1383 1411 1413 1426 1439 1445 2156 2230 2258 2917 2941 3004 3010 3048 3089", "to_the_nearest_spectators_Å": ["H4–I(l) 2.64", "H8–I(l) 2.79", "H11–I(l) 2.87"], "structure_Å": "C1 0.00 0.00 2.64; H2 0.87 0.58 2.32; H3 0.05 -0.15 3.73; H4 -0.91 0.55 2.39; N5 0.02 -1.32 1.94; C6 1.34 -1.94 2.26; H7 1.49 -2.84 1.65; H8 2.12 -1.21 2.05; H9 1.39 -2.21 3.33; Si10 -1.28 -2.53 2.50; H11 -0.56 -3.81 2.33; H12 -1.51 -2.19 3.93; H13 -2.50 -2.39 1.68; Si(s) -0.20 -1.04 -0.04; I(l) -3.47 0.44 1.78; I(l) 4.50 -2.52 1.42; I(l) 0.95 -6.06 1.38"}, "notes": ["SiH3N(CH3)2* is bound differently on the clean face (N to 1 Si; Si to 2 Nb and 1 Si; H to 1 Nb (×2)), so the two faces' values are of unlike states."], "doubts": ["Some of these results are doubtful; see the notes after them."], "notes_on_the_results": {"doubts": ["In rev-vdW-DF2 1 of 6 starts of SiH3N(CH3)2* didn't stay as they were. The lowest of those became SiH2N(CH3)2* + H*, 0.09 eV above the given state, which may be short-lived.", "In rev-vdW-DF2 2 of 3 starts of SiH3N(CH3)2* on the clean face didn't stay as they were. The lowest of those became SiH2N(CH3)2* + H*, 0.33 eV below the given state, which may be short-lived.", "On PET-MAD 14 of 112 starts of SiH3N(CH3)2* on the clean face broke up, so it may split as it lands. Its state is only the lowest that stayed whole."]}, "run_times": ["a search for a fragment's layers with the learned potential PET-MAD (103 atoms): 1,825 s on 16 vCPUs (AMD EPYC).", "anneals by molecular dynamics, and relaxations with a learned potential, and not DFT (95 atoms): 102 s on one shared H100.", "relaxations with a learned potential, and not DFT, 2 runs (95 to 108 atoms): 1 to 2 s each on one shared H100.", "rev-vdW-DF2 relaxation of a slab in our DFT code, 10 runs (95 to 108 atoms): 98 to 493 s each on 16 vCPUs (AMD EPYC, Intel Xeon).", "rev-vdW-DF2 single point on a slab in our DFT code, with a search for lower electronic states, 7 runs (95 to 108 atoms): 25 to 354 s each on 16 vCPUs (AMD EPYC, Intel Xeon).", "a search for a fragment's poses with the learned potential PET-MAD (100 atoms): 944 s on 16 vCPUs (AMD EPYC).", "a search for a fragment's poses among spectators with the learned potential PET-MAD (108 atoms): 1,597 s on 16 vCPUs (Intel Xeon).", "r²SCAN+rVV10 single point on a slab in our DFT code, with a search for lower electronic states, 4 runs (95 to 108 atoms): 211 to 389 s each on 16 vCPUs (AMD EPYC, Intel Xeon).", "optB88-vdW single point on a slab in our DFT code, with a search for lower electronic states, 4 runs (95 to 108 atoms): 76 to 96 s each on 16 vCPUs (AMD EPYC, Intel Xeon).", "RPBE single point on a slab in our DFT code, with a search for lower electronic states, 4 runs (95 to 108 atoms): 81 to 177 s each on 16 vCPUs (Intel Xeon).", "rev-vdW-DF2 force constants of an adsorbate by finite differences in our DFT code, 3 runs (108 atoms): 543 to 1,372 s each on 16 vCPUs (Intel Xeon).", "rev-vdW-DF2 relaxation with a molecule's height held in our DFT code, with the learned potential PET-MAD choosing the steps, 2 runs (108 atoms): 163 to 213 s each on 16 vCPUs (AMD EPYC, Intel Xeon)."]}